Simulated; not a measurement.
{"material": "Pm-3m NbIr₃(100) on Im-3m Cs(100)", "family": "joints between two conductors", "design": {"substrate": "Cs", "film": "NbIr3", "fit": 1}, "method": "One abrupt interface between two stoichiometric slabs in vacuum, at 0 K, with the film strained to the substrate. Indices are on the axes of each space group's standard setting. Each crystal was relaxed beforehand in r²SCAN+rVV10 in VASP. The learned potential PET-MAD ranked its faces and endings, and with D3 chose the arrangement, and but for magnetic metals and some other magnets set the film's thinning and inner displacements and each slab's far face, which DFT holds as they are. r²SCAN+rVV10 in our DFT code (PAW, 480 eV, dipole correction) relaxed up to 6 Å on each side of the interface, and the same atoms of each slab alone, for up to three pairs of endings. The values are those of the pair with the highest work of separation less the cost of its two cuts, which is the potential's less what the bare slabs gain in DFT.", "check_against_measurements": {"summary": "The works were compared with published values for 30 pairs. The 6 pairs of solid elements, whose values rest on estimated surface energies, were 0.27 J/m² off (root mean square), but the 24 of a metal on a carbide, nitride or boride, mostly measured as liquid drops and then raised by 28% (the median by which the solid metals' calculated surface energies exceed their liquids' measured surface tensions), were 1.3 J/m² too high on average, and their differences hardly beat predicting none (1.15 against 1.26 J/m²). The work functions of 41 faces, nearly all of elements, were 0.31 eV off, and 0.11 eV too low on average. Works between other compounds, and the distance, are unchecked. About a fifth of the library was added after this comparison: most of its magnets, ordered alloys and semimetals, every crystal of over 24 atoms, and those with Pr, Nd or a noble gas.", "properties": {"work of separation": {"bar": "missed, with an error in a change of 1.18 J/m², against a bar of 0.45 and 1.44 for predicting no change", "least_change_taken_as_resolved": "1.45 J/m²"}, "contact potential": {"bar": "missed, with an error in a change of 0.41 eV, against a bar of 0.30 and 0.82 for predicting no change", "least_change_taken_as_resolved": "0.45 eV"}}}, "warnings": ["Nothing tests how far the two crystals would react in time, or whether this interface could be grown. Other faces, endings or oxygen contents can give very different values."], "caution": "Some of these results are doubtful; see the notes after them.", "substrate": {"formula": "Cs", "space_group": "Im-3m", "lattice_lengths_A": [6.161, 6.161, 6.161], "face": "(100)", "cells_in_the_ending": 1, "outer_planes_before_relaxing": "Cs, Cs at 3.1 Å", "bare_work_function_eV": 2.02}, "film": {"formula": "NbIr3", "space_group": "Pm-3m", "lattice_lengths_A": [3.888, 3.888, 3.888], "face": "(100)", "cells_in_the_ending": 1, "outer_planes_before_relaxing": "Ir₂, NbIr at 1.9 Å", "on_the_relaxed_bare_face": "each element's outermost atom lies at a depth of 0.0 Å for Ir and 1.7 Å for Nb", "note": "The lattice lengths are the unstrained crystal's, and the bare levels the strained film's.", "bare_work_function_eV": 5.04}, "fit": "5 cells of NbIr₃(100) on 2 of Cs(100), with [02-1] along [01-1], in 75.9 Å² and 68 atoms; the film is strained by +0.2% and +0.2% in the plane and +0.0% along its normal", "values": {"work_of_separation_J_per_m2": 1.51, "shortest_distance_across_A": 3.03, "contact_potential_eV": 3.02}, "standard_errors": {}, "definitions": {"work_of_separation_J_per_m2": "The energy to part the interface into two relaxed slabs, with the film still strained.", "shortest_distance_across_A": "The shortest distance between an atom of the substrate and one of the film.", "contact_potential_eV": "The film's work function less the substrate's, on the bare faces that join."}, "search": ["the learned potential PET-MAD, with D3's dispersion, relaxed 32 placings of 2 pairs of endings, and has a work of separation of 1.45 J/m² for this one", "NbIr₃ ends, before relaxing and in one cell of its face, in Ir₂, NbIr at 1.9 Å"], "other_endings": ["in the same DFT with NbIr₃ ending in NbIr, Ir₂ at 1.9 Å, which ranks 0.22 J/m² behind: contact potential +3.02 eV and work of separation 1.26 J/m², with a bare work function of 5.05 eV for NbIr₃ and Ir–Cs nearest across (its joined cell's furthest atom, of Cs, moved 4.20 Å; less sure, for a rearranged joined cell)"], "bonding": "shortest distance across 3.03 Å (Ir–Cs, the film's atom first); contacts within 1.17 times their covalent radii and 0.7 Å of both atoms' shortest: Ir–Cs 17.1 per nm² at 3.03–3.80 Å", "structure": {"cell_A": [[6.161, 6.161, 0.0], [-6.161, 6.161, 0.0], [0.0, 0.0, 34.56]], "symbols": "Cs Cs Cs Cs Cs Cs Cs Cs Nb Ir Ir Ir Nb Ir Ir Ir Nb Ir Ir Ir Nb Ir Ir Ir Nb Ir Ir Ir Nb Ir Ir Ir Nb Ir Ir Ir Nb Ir Ir Ir Nb Ir Ir Ir Nb Ir Ir Ir Nb Ir Ir Ir Nb Ir Ir Ir Nb Ir Ir Ir Nb Ir Ir Ir Nb Ir Ir Ir", "substrate_atoms": 8, "positions_from_the_learned_potential_A": [[-3.08, 9.24, 6.87], [0.0, 6.16, 9.94], [-3.49, 8.81, 15.21], [5.74, 5.75, 15.25], [3.08, 9.24, 6.87], [0.0, 12.32, 9.94], [-2.99, 3.15, 15.19], [0.17, 6.22, 15.24], [1.38, 3.97, 27.69], [-3.54, 7.66, 27.68], [3.23, 3.36, 25.82], [0.77, 2.12, 25.82], [1.38, 3.97, 23.81], [-3.55, 7.67, 23.86], [3.23, 3.36, 21.93], [0.77, 2.12, 21.93], [1.38, 3.98, 19.88], [-3.56, 7.67, 19.95], [3.25, 3.37, 18.15], [0.75, 2.13, 18.11], [-1.08, 8.9, 27.69], [0.16, 6.43, 27.68], [0.77, 8.28, 25.82], [-1.7, 7.05, 25.82], [-1.08, 8.9, 23.81], [0.15, 6.44, 23.86], [0.77, 8.28, 21.94], [-1.7, 7.05, 21.93], [-1.07, 8.88, 19.91], [0.16, 6.43, 19.94], [0.77, 8.3, 18.12], [-1.7, 7.06, 18.12], [0.15, 0.28, 27.69], [1.39, 10.13, 27.68], [-4.16, 5.82, 25.82], [-0.46, 10.75, 25.82], [0.15, 0.28, 23.81], [1.38, 10.13, 23.86], [-4.17, 5.82, 21.93], [-0.47, 10.75, 21.93], [0.16, 0.27, 19.85], [1.39, 10.14, 19.97], [-4.14, 5.82, 18.11], [-0.47, 10.71, 18.14], [-2.31, 5.21, 27.69], [-1.08, 2.73, 27.68], [-0.47, 4.59, 25.82], [-2.93, 3.35, 25.82], [-2.31, 5.21, 23.81], [-1.08, 2.74, 23.86], [-0.46, 4.59, 21.93], [-2.93, 3.36, 21.93], [-2.31, 5.22, 19.9], [-1.07, 2.73, 19.97], [-0.47, 4.57, 18.12], [-2.93, 3.36, 18.15], [2.62, 7.67, 27.69], [3.85, 5.2, 27.68], [4.46, 7.05, 25.82], [2.0, 5.82, 25.82], [2.62, 7.67, 23.81], [3.85, 5.21, 23.86], [4.47, 7.05, 21.94], [2.0, 5.82, 21.93], [2.6, 7.66, 19.9], [3.85, 5.22, 19.97], [4.44, 7.07, 18.13], [2.03, 5.83, 18.11]], "relaxed_positions_A": [[-3.08, 9.24, 6.87], [0.0, 6.16, 9.94], [-4.24, 9.93, 15.06], [5.78, 6.37, 15.1], [3.08, 9.24, 6.87], [0.0, 12.32, 9.94], [-2.38, 4.81, 15.08], [0.52, 8.1, 14.97], [1.38, 3.81, 27.54], [-3.55, 7.5, 27.52], [3.22, 3.19, 25.66], [0.76, 1.96, 25.66], [1.37, 3.81, 23.65], [-3.55, 7.51, 23.7], [3.22, 3.2, 21.76], [0.76, 1.96, 21.76], [1.38, 3.81, 19.72], [-3.56, 7.51, 19.82], [3.24, 3.19, 17.97], [0.76, 1.97, 17.96], [-1.09, 8.74, 27.54], [0.15, 6.27, 27.52], [0.76, 8.12, 25.66], [-1.7, 6.89, 25.66], [-1.09, 8.74, 23.65], [0.14, 6.28, 23.7], [0.76, 8.13, 21.77], [-1.71, 6.89, 21.76], [-1.09, 8.74, 19.73], [0.14, 6.27, 19.83], [0.77, 8.13, 17.99], [-1.7, 6.9, 17.96], [0.14, 0.12, 27.54], [1.38, 9.97, 27.52], [-4.17, 5.66, 25.66], [-0.47, 10.59, 25.66], [0.14, 0.12, 23.65], [1.37, 9.97, 23.7], [-4.17, 5.66, 21.76], [-0.47, 10.59, 21.76], [0.14, 0.12, 19.71], [1.38, 9.98, 19.83], [-4.18, 5.67, 17.95], [-0.47, 10.58, 17.96], [-2.32, 5.05, 27.54], [-1.09, 2.57, 27.52], [-0.47, 4.43, 25.66], [-2.94, 3.19, 25.66], [-2.32, 5.05, 23.65], [-1.09, 2.58, 23.7], [-0.47, 4.43, 21.76], [-2.94, 3.2, 21.77], [-2.32, 5.05, 19.71], [-1.09, 2.59, 19.83], [-0.46, 4.43, 17.95], [-2.95, 3.19, 17.96], [2.61, 7.51, 27.54], [3.84, 5.04, 27.52], [4.45, 6.89, 25.66], [1.99, 5.66, 25.66], [2.61, 7.51, 23.65], [3.84, 5.05, 23.7], [4.46, 6.89, 21.77], [1.99, 5.66, 21.77], [2.61, 7.51, 19.74], [3.84, 5.04, 19.83], [4.43, 6.91, 17.97], [2.0, 5.68, 17.97]], "largest_force_eV_per_A": 0.062}, "notes_on_the_results": {"warnings": ["The joined cell has rearranged, moving an atom of Cs in Cs by 2.8 Å, and another search could end elsewhere."]}, "run_times": ["structure search with the learned potential PET-MAD and D3 (68 atoms): 240 s on 16 vCPUs (AMD EPYC).", "r²SCAN+rVV10 relaxation of a slab in our DFT code, 4 runs (8 to 68 atoms): 22 to 1,920 s each on 16 vCPUs (AMD EPYC).", "r²SCAN+rVV10 single point of a slab in our DFT code, 3 runs (8 to 68 atoms): 23 to 435 s each on 16 vCPUs (AMD EPYC).", "r²SCAN+rVV10 relaxation of a slab in our DFT code, 2 runs (60 atoms): 40 to 73 s each on 16 vCPUs (AMD EPYC).", "r²SCAN+rVV10 single point of a slab in our DFT code, 2 runs (60 atoms): 113 to 180 s each on 16 vCPUs (AMD EPYC, Intel Xeon)."]}